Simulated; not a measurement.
{"formula": "Cr5B2As", "space_group": "I4/mcm", "property": "plasma frequency and Fermi velocity", "method": {"name": "r²SCAN", "program": "The DFT code and BoltzTraP2 26.3.1", "known_error": "In our tests on 28 metals, its plasma frequencies missed the measured ones by 13% in the median and were mostly too high, most of all in the magnets Fe and FeSn, at 1.7 and 2.6 times the measured."}, "notes": ["BoltzTraP2 interpolated the bands from 999 irreducible k-points. The sums over the Fermi surface are at 300 K, without spin–orbit coupling. The plasma frequency is Drude's, unscreened. All electrons are taken to have one mean free path λ, which isn't calculated. Correlations that make electrons heavier are left out.", "These are the figures of the magnetic order that is given, and can change much with that order.", "The remaining notes are on the crystal's structure and ground state.", "r²SCAN puts the magnetic metals Cr, Fe and Co too low in energy beside many of their compounds, so one that has been made can seem unstable, most of all where that element is among its competing phases.", "r²SCAN can give a metal moments that are too large, or that the real one lacks, and can choose the wrong order."], "values": {"plasma_frequency_eV": 1.94, "rms_fermi_velocity_1e5_m_per_s": 1.59, "resistivity_times_mean_free_path_1e-16_ohm_m2": 23.2, "lowest_plasma_frequency_eV": 1.61, "highest_plasma_frequency_eV": 2.09, "resistivity_times_mean_free_path_along_best_axis_1e-16_ohm_m2": 20.1, "resistivity_times_mean_free_path_along_worst_axis_1e-16_ohm_m2": 33.4}, "structure": {"cell": {"a": 5.73, "c": 10.672}, "sites": [["Cr", "4c", 0, 0, 0], ["Cr", "16l", 0.1687, 0.6687, 0.1321], ["B", "8h", 0.3833, 0.8833, 0], ["As", "4a", 0, 0, 0.25]], "relaxed_in": "r²SCAN", "starting_structure": "a calculated one from the Open Quantum Materials Database"}, "ground_state": {"method": "r²SCAN", "program": "dft", "energy_above_hull_meV_per_atom": 107, "magnetic_order": "antiferromagnetic"}, "notes_on_the_results": {"notes": ["The plasma frequency is 2.09 eV in the ab plane and 1.61 along c, with a root mean square of 1.94. On their own k-mesh, these sums have 0.63 states per eV and atom at the Fermi level.", "The resistivity times λ is 20.1 × 10⁻¹⁶ Ω m² in the ab plane and 33.4 along c, with a harmonic mean of 23.2."]}, "run_times": {"this_property": ["r²SCAN single point with band energies, 17 runs (32 atoms, 300 k-points, spin-polarised): from 53 s (bands at 30 k-points) to 2.5 min (bands at 250 k-points) on 16 vCPUs (AMD EPYC), summing to 31 min.", "BoltzTraP2, band interpolation and Boltzmann transport, 5 runs (32 atoms): from 5 s (28 bands, 30 irreducible k-points) to 17 s (32 bands, 999 irreducible k-points) on 4 vCPUs (AMD EPYC), summing to 43 s.", "Together these used 8.2 vCPU-hours."]}}